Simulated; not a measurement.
{"formula": "Ca3Ga2Al9", "space_group": "Immm", "property": "Bader charges", "method": {"name": "r²SCAN, with Bader's analysis of the density", "program": "our DFT code", "known_error": "In our tests on over 100 crystals, our DFT code's and VASP's mean charges of an element differed by 0.01 e in the median, and by about 0.3 e at most, in perchlorates, where our DFT code's match a calculation with all the electrons."}, "notes": ["Sites are numbered by element in the order of the structure's list, and are given only where an element's atoms differ by 0.05 e or more.", "A Bader charge is not an oxidation state: in a salt it's usually smaller, and in an alloy it also counts how the atoms share the space.", "Our own script averages the atoms' charges, and gives any maximum of the density on a bond between two like atoms of a non-metal or metalloid to those atoms.", "Electrons between the atoms, as in an electride, count as an atom's unless the density has a maximum there."], "values": {"mean_charges_e": {"Ca": 1.31, "Ga": -1.13, "Al": -0.19}, "charges_of_unlike_sites_e": {"Al1": 0.04, "Al2": -0.18, "Al3": -0.25}, "mean_basin_volumes_Å3": {"Ca": 14.1, "Ga": 24.6, "Al": 21.2}}, "structure": {"cell": {"a": 4.484, "b": 10.069, "c": 12.491}, "sites": [["Ca", "2a", 0, 0, 0], ["Ca", "4i", 0, 0, 0.3075], ["Ga", "4h", 0, 0.1937, 0.5], ["Al", "2d", 0.5, 0, 0.5], ["Al", "8l", 0, 0.2757, 0.1433], ["Al", "8l", 0, 0.3695, 0.3455]], "relaxed_in": "r²SCAN", "starting_structure": "a calculated one from the Alexandria database"}, "ground_state": {"method": "r²SCAN", "program": "our DFT code", "energy_above_hull_meV_per_atom": 65, "magnetic_order": "none"}, "run_times": {"this_property": ["Our DFT code, r²SCAN single point with Bader charges (14 atoms, 324 k-points): 13 s on 16 vCPUs (AMD EPYC)."]}}